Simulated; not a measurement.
{"formula": "PuPdP", "space_group": "P6_3/mmc", "property": "band gap", "method": {"name": "HSE06, without phonons or spin–orbit coupling", "program": "dft", "known_error": "In our tests HSE06 closed several narrow gaps, of up to 0.3 eV, and an optical one of 0.75 eV. A zero can also be false where the real crystal has a lower symmetry."}, "notes": ["The run keeps the crystal's symmetry, so it could miss a gap that needs orbitals or charges to order.", "The remaining notes are on the crystal's structure and ground state.", "A partly filled 5f shell has several states in r²SCAN, and a calculation can end in one that is up to 0.1 eV per atom above the lowest, with another gap and another ranking of the magnetic orders. In our tests, r²SCAN's volumes for metals with moments on plutonium ran from 6% too small to 10% too large.", "The ground state's moments on plutonium are the spins alone, without the orbital moments that spin–orbit coupling brings. The real moments on plutonium, and their order, may be quite different, and in many such metals they vanish.", "r²SCAN can choose the wrong magnetic order, or give one to a crystal that really has none."], "values": {"band_gap_eV": 0.0}, "structure": {"cell": {"a": 4.205, "c": 7.695}, "sites": [["Pu", "2a", 0, 0, 0], ["Pd", "2c", "1/3", "2/3", 0.25], ["P", "2d", "1/3", "2/3", 0.75]], "relaxed_in": "r²SCAN", "starting_structure": "a calculated one from the Alexandria database"}, "ground_state": {"method": "r²SCAN", "program": "dft", "energy_above_hull_meV_per_atom": 0, "band_gap_eV": 0.09, "band_gap_with_spin_orbit_eV": 0.0, "magnetic_order": "antiferromagnetic"}, "notes_on_the_results": {"notes": ["The bands touch, cross or nearly do, so any gap is under 0.05 eV.", "The band edges aren't followed once the gap has closed, so how far the bands overlap or have crossed is unknown."]}, "run_times": {"this_property": ["HSE06 single point with band energies, 2 runs (24 atoms, 3×3×3 k-mesh, bands at 7 k-points, spin-polarised): 13 to 16 min each on 32 vCPUs (Intel Xeon).", "PBEsol+U single point, 4 runs (24 atoms, 8 k-points, spin-polarised): 20 s to 5.4 min each on 4 vCPUs, summing to 7.7 min.", "PBEsol+U search for the lowest filling of the orbitals (24 atoms, 8 k-points, spin-polarised, light settings): 10 min on 4 vCPUs (Intel Xeon).", "Together these used 17 vCPU-hours."]}}